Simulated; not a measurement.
{"formula": "Cu2VO3(PO4)", "space_group": "Cm", "property": "surface energy and band edges", "of": {"face": "(0 1 0)", "termination": "Cu, with 2 O at 0.19 Å beneath it as cut"}, "method": {"name": "r²SCAN on a slab, with HSE06 for the band edges that are marked so", "program": "dft", "known_error": "Magnets with a gap are untested, and on ten faces of other crystals ionisation energies were on average 0.8 eV too low in r²SCAN and 0.4 eV off in HSE06, and up to 1.7 and 1.1 too low."}, "notes": ["The slab was started in the crystal's magnetic order, and no other was tried at the face.", "The band edges are the crystal's own, and leave out the face's states in the gap.", "The moments are sizes, for each element's outermost atoms, however deep those lie. Each is within a sphere whose radius is about 0.4 of its atom's shortest bond, so a change in that bond at the face changes the value by that alone.", "The cut breaks 12.3 Cu–O (1.88 to 1.94 Å) bonds per nm², for the two new faces together.", "The slab's atoms weren't shaken in DFT, so any distortion that orders the orbitals at the face may have been missed. In our tests with a U on six faces whose ions have a choice of orbitals, shaking lowered two surface energies, by 12 and 23%.", "The slab is bare and stoichiometric. A learned potential (PET-OMat) chose its cut and starting positions, from which r²SCAN relaxed it, with its middle held. A reconstruction may have been missed.", "The remaining notes are on the crystal's structure and ground state.", "r²SCAN can choose the wrong magnetic order, or give one to a crystal that really has none."], "caution": "Some of these results are doubtful; see the notes after them.", "structure": {"cell": {"a": 7.282, "b": 8.116, "c": 4.823, "beta": 112.05}, "sites": [["Cu", "4b", 0, 0.1851, 0], ["V", "2a", 0.3064, 0, 0.5978], ["P", "2a", 0.7028, 0, 0.4132], ["O", "2a", 0.1126, 0, 0.2523], ["O", "2a", 0.5268, 0, 0.5238], ["O", "2a", 0.8929, 0, 0.7058], ["O", "4b", 0.196, 0.3436, 0.2366], ["O", "4b", 0.2968, 0.1659, 0.7964]], "relaxed_in": "r²SCAN", "starting_structure": "a calculated one from the Open Quantum Materials Database", "slab": {"atoms": 66, "thickness_A": 24.3, "surface_cell": {"a": 4.82, "b": 7.06, "gamma": 72.8}}}, "values": {"surface_energy_J_per_m2": 0.71, "ionisation_energy_eV": 7.64, "electron_affinity_eV": 6.22, "ionisation_energy_hse06_eV": 8.73, "electron_affinity_hse06_eV": 5.13, "gap_at_face_eV": 1.1, "filled_surface_states_above_valence_top_eV": 0.16, "empty_surface_states_below_conduction_bottom_eV": 0.15, "tensile_surface_stress_averaged_over_directions_N_per_m": -0.4, "outer_atoms_move_out_from_slab_middle_A": {"Cu": -0.81}, "moment_within_spheres_of_topmost_atoms_μB": {"Cu": 0.62}, "their_moment_within_spheres_in_the_crystal_μB": {"Cu": 0.68}}, "ground_state": {"method": "r²SCAN", "program": "dft", "energy_above_hull_meV_per_atom": 8, "magnetic_order": "antiferromagnetic"}, "notes_on_the_results": {"notes": ["Relaxing moves Cu atoms by up to 1.5 Å, so the values are of a face that has rearranged, and may no longer end as it was cut.", "The remaining notes are on the crystal's structure and ground state.", "The crystal's relaxation moved far from the starting structure.", "Without a U, the gap in r²SCAN of a compound with moments on an open d shell can be several times too narrow."]}, "run_times": {"this_property": ["The learned potential PET-OMat, first guess at the structure, which DFT may not use (22 atoms): 12 s on 4 vCPUs (AMD EPYC).", "The learned potential PET-OMat, screening and relaxations of candidate slabs, 5 runs: from 2.3 min (at most 96 atoms, 1 face) to 7.2 min (at most 96 atoms, 8 faces) on 16 vCPUs, summing to 22 min.", "r²SCAN single point, 17 runs (spin-polarised): from 14 s (22 atoms, 54 k-points) to 22 min (110 atoms, 48 k-points, cell with vacuum) on 16 vCPUs, summing to 72 min.", "r²SCAN single point (22 atoms, 45 k-points, spin-polarised): 21 s on 4 vCPUs (AMD EPYC).", "r²SCAN relaxation in a fixed cell, 4 runs (spin-polarised, cell with vacuum): from 76 s (44 atoms, 12 k-points, 7 steps) to 5.6 min (110 atoms, 12 k-points, 7 steps) on 16 vCPUs (Intel Xeon), summing to 12 min.", "r²SCAN single point with band energies, 2 runs (spin-polarised, cell with vacuum): 2.8 min (66 atoms, 15 k-points, bands at 29 k-points) and 12 min (110 atoms, 16 k-points, bands at 20 k-points) on 16 vCPUs (Intel Xeon).", "r²SCAN single point with band energies (22 atoms, 36 k-points, bands at 1 k-point, spin-polarised): 20 s on 4 vCPUs (AMD EPYC).", "HSE06 single point with band energies (22 atoms, 36 k-points, bands at 6 k-points, spin-polarised): 4.5 min on 16 vCPUs (Intel Xeon).", "HSE06 single point, 2 runs (6 k-points, spin-polarised, cell with vacuum): 3.1 min (44 atoms) and 5.0 min (66 atoms) on 16 vCPUs.", "Together these used 36 vCPU-hours.", "These runs were for 4 cuts of its faces together."]}}